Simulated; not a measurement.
{"formula": "Na3U2NpS6", "space_group": "C2/m", "property": "band gap", "method": {"name": "HSE06, without phonons or spin–orbit coupling", "program": "dft", "known_error": "We have no test on such magnets, and in our tests on four magnetic dioxides of actinides HSE06 missed the measured gap by 0.3 eV on average."}, "notes": ["Whether the gap is direct is judged in the zone of the magnetic cell, which is twice as large as the crystal's primitive cell and folds its bands.", "HSE06 with spin–orbit coupling isn't set up here for magnets.", "Spin–orbit coupling, which is left out, splits a partly filled f shell, and may change this gap markedly.", "The remaining notes are on the crystal's structure and ground state.", "A partly filled 5f shell has several states in r²SCAN, and a calculation can end in one that is up to 0.1 eV per atom above the lowest, with another gap and another ranking of the magnetic orders.", "The ground state's moments on uranium and neptunium are the spins alone, without the orbital moments that spin–orbit coupling brings. The real moments on uranium and neptunium, and their order, may be quite different, or they may vanish.", "r²SCAN puts the filled 5f levels of uranium and neptunium too high and the empty ones too low, which can close a gap.", "r²SCAN can give a metal moments that are too large, or that the real one lacks, and can choose the wrong order."], "caution": "The crystal's structure or ground state is in some doubt; see the notes after the results.", "values": {"band_gap_eV": 0.36, "gap_type": "indirect", "least_direct_gap_eV": 0.53, "band_gap_with_spin_orbit_eV": null}, "structure": {"cell": {"a": 17.782, "b": 4.06, "c": 8.172, "beta": 103.71}, "sites": [["Na", "2a", 0, 0, 0], ["Na", "4i", 0.3337, 0, 0.6653], ["U", "4i", 0.3333, 0, 0.1666], ["Np", "2c", 0, 0, 0.5], ["S", "4i", 0.164, 0, 0.5925], ["S", "4i", 0.17, 0, 0.0758], ["S", "4i", 0.4962, 0, 0.2578]], "relaxed_in": "r²SCAN", "starting_structure": "a calculated one from the Alexandria database"}, "ground_state": {"method": "r²SCAN", "program": "dft", "energy_above_hull_meV_per_atom": 1, "band_gap_eV": 0.0, "band_gap_with_spin_orbit_eV": 0.0, "magnetic_order": "antiferromagnetic", "kind_of_order_is_decided_in_this_method": false}, "notes_on_the_results": {"notes": ["The remaining notes are on the crystal's structure and ground state.", "The magnetic order is undecided, since the lowest states are too close to rank with confidence.", "The ground state's bands, in r²SCAN, touch or overlap only slightly, and that functional can close a real gap.", "Spin–orbit coupling takes the ground state's density of states at the Fermi level from 0.09 to 0.12 per eV per atom."]}, "run_times": {"this_property": ["HSE06 single point with band energies, 5 runs (24 atoms, 24 k-points, spin-polarised): from 24 min to 38 min (both of those: bands at 1 k-point) on 32 vCPUs, summing to 2.6 h.", "PBEsol+U single point, 2 runs (24 atoms, 5 k-points, spin-polarised): 54 to 73 s each on 4 vCPUs (Intel Xeon).", "PBEsol+U search for the lowest filling of the orbitals (24 atoms, 5 k-points, spin-polarised, light settings): 4.7 min on 4 vCPUs (Intel Xeon).", "HSE06 single point with band energies, with its SCF unconverged (24 atoms, 24 k-points, bands at 1 k-point, spin-polarised): 3.4 min on 32 vCPUs (AMD EPYC).", "Together these used 84 vCPU-hours."]}}